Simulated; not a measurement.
{"formula": "Cs2CdGeS4", "space_group": "Fddd", "property": "refractive index and optical absorption", "method": {"name": "r²SCAN+rVV10 by independent particles, moved to HSE06's gap, without excitons, local fields, phonons or spin–orbit coupling", "program": "dft", "known_error": "In our tests on 54 crystals with direct gaps over 1.2 eV, it missed the refractive index measured below the gap by 3% on average, while Abbe numbers were about a quarter too high, and absorption near the edge was often only half the measured."}, "notes": ["The onsets share the error of HSE06's gap. In our tests on 150 semiconductors to which it gave 1 to 4 eV, HSE06 missed the measured gap by 0.3 eV on average, and was up to about 1 eV too narrow in ionic ones.", "The remaining notes are on the crystal's structure and ground state.", "The gap in r²SCAN+rVV10 is typically 20 to 30% too narrow, by our tests."], "values": {"refractive_index_at_long_wavelengths": 2.0, "electronic_permittivity": 4.0, "refractive_index_at_589_nm": 2.07, "refractive_index_at_589_nm_by_polarisation": {"along a": 2.15, "along b": 2.03, "along c": 2.02}, "birefringence_at_long_wavelengths": 0.116, "birefringence_at_589_nm": 0.128, "abbe_number": 21, "onset_of_direct_absorption_at_1_per_μm_eV": 3.89, "onset_above_band_gap_eV": 0.24, "onset_of_direct_absorption_at_10_per_μm_eV": 4.26, "direct_absorption_at_589_nm_per_μm": 0, "efficiency_of_an_ideal_solar_cell_0.5_μm_thick_by_direct_absorption_percent": 0.1}, "structure": {"origin_choice": 2, "cell": {"a": 6.219, "b": 13.384, "c": 24.472}, "sites": [["Cs", "16g", 0.125, 0.125, 0.3019], ["Cd", "8a", 0.125, 0.125, 0.125], ["Ge", "8b", 0.125, 0.125, 0.625], ["S", "32h", 0.0885, 0.2796, 0.8235]], "relaxed_in": "r²SCAN+rVV10", "starting_structure": "a calculated one from the Alexandria database"}, "ground_state": {"method": "r²SCAN+rVV10", "program": "dft", "energy_above_hull_meV_per_atom": 43, "magnetic_order": "none"}, "notes_on_the_results": {"notes": ["Every transition is moved up by 0.68 eV, which makes the least direct gap 3.78 eV, as in HSE06. The band gap in HSE06 is 3.64 eV, and without phonons nothing is absorbed between the two.", "The transition across r²SCAN+rVV10's least direct gap, at Γ, is forbidden or nearly so: its Kane energy 2|p|²/m is under 0.01 eV. The first transition at that point whose mean Kane energy is 1 eV or more lies 0.07 eV higher.", "Some polarisation reaches 1 per μm at 3.85 eV, and at 4.08 eV all of them do, a spread of 0.23 eV. By axis, it is first reached at 4.08 eV along a, 3.94 eV along b and 3.85 eV along c.", "Up to 11 eV, the mean ε₂, smoothed by 0.1 eV, has peaks of 0.94 at 4.3 eV, 6.0 at 6.5 eV, 6.8 at 7.2 eV and 5.6 at 8.1 eV."]}, "run_times": {"this_property": ["HSE06 single point with band energies (16 atoms, 24 k-points, bands at 3 k-points): 23 s on 32 vCPUs (Intel Xeon).", "r²SCAN+rVV10 single point with independent-particle optics (16 atoms, 48 k-points, 24-point k-mesh for the optics, 165 bands, k·p interpolation between the k-points): 3.2 min on 4 vCPUs (Intel Xeon).", "r²SCAN+rVV10 single point with independent-particle optics (16 atoms, 48 k-points, 1 k-point for the optics, 37 empty bands): 94 s on 4 vCPUs (Intel Xeon).", "Together these used 31 vCPU-minutes."]}}